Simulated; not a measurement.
{"formula": "Ca3Au2", "space_group": "R-3", "property": "Mössbauer parameters", "of": {"nucleus": "197Au"}, "method": {"name": "r²SCAN", "program": "dft", "known_error": "Those of linear gold(I) were 11 to 38% too small, and those of square-planar gold(III) up to 1.9 mm/s off, most of all where the measured one is near zero."}, "notes": ["Spin–orbit coupling is left out, which can move the gradients at and beside Au. In our tests it moved some heavy elements' by next to nothing, and Bi's in Bi₂Se₃ by over half.", "The line was fitted to shifts from −1.47 to +2.45 mm/s, so one outside that range may be further off."], "values": {"sites": {"Au": {"isomer_shift_mm_per_s": null, "quadrupole_splitting_mm_per_s": -1.3, "Vzz_1e21_V_per_m2": -11.4, "asymmetry": 0.69, "Vzz_axis": "at 82° to its shortest bond (to Ca)"}}}, "structure": {"cell": {"a": 9.066, "c": 17.496}, "sites": [["Ca", "3a", 0, 0, 0], ["Ca", "6c", 0, 0, 0.2007], ["Ca", "18f", 0.0073, 0.2579, 0.5935], ["Au", "18f", 0.0211, 0.6147, 0.5678]], "relaxed_in": "r²SCAN", "starting_structure": "a calculated one from the Open Quantum Materials Database"}, "ground_state": {"method": "r²SCAN", "program": "dft", "energy_above_hull_meV_per_atom": 0, "magnetic_order": "none"}, "notes_on_the_results": {"notes": ["The parameters are for atoms at rest. Velocities are for the γ ray of 77.3 keV. The splitting has the sign of eQVzz, for the ground level's tabulated quadrupole moment Q of +547 mb (Stone, IAEA, INDC(NDS)-0833, 2021).", "At Au the isomer shift comes out as +7.00 mm/s.", "By Löwdin's projections in the DFT code, Au's d orbitals hold 9.70 electrons, and dxy + dx²−y² − (dxz + dyz)/2 − dz² is 0.00, with z along the axis of Vzz. These counts move charge from anions to cations, so they compare only between sites with like neighbours, and to about 0.03 electron. A positive imbalance makes Vzz more positive, but uneven p orbitals, which aren't counted, often outweigh it.", "The isomer shift is against a source in Pt, from the density at the nucleus by a straight line that is fitted to the measured shifts of 12 sites. It misses those by nearly a fifth of their range, so the shift isn't given as a value."]}, "run_times": {"this_property": ["r²SCAN single point with electric field gradients (15 atoms, 484 k-points): 2.4 min on 4 vCPUs (Intel Xeon).", "r²SCAN single point with electric field gradients on a coarser k-mesh as a check (15 atoms, 324 k-points): 3.8 min on 4 vCPUs (Intel Xeon).", "r²SCAN single point (15 atoms, 324 k-points): 26 s on 16 vCPUs (AMD EPYC).", "Together these used 32 vCPU-minutes."]}}